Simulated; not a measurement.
{"formula": "MgCrRh6", "space_group": "P4/mmm", "property": "orbital make-up of the electronic states", "method": {"name": "r²SCAN, with Löwdin's projections of the states", "program": "our DFT code", "known_error": "In our tests on 61 crystals, our DFT code and VASP agreed within 0.05 eV on a centre and 1 point on a share nine times in ten, but another choice of orbitals often changes a share by 10 to 60% of itself, and typically moves a centre by 0.1 eV, or by 0.3 for an early metal's d and 0.7 for a metal's p."}, "notes": ["Our DFT code projects the states on free atoms' orbitals, made orthogonal by Löwdin's method, and our own script averages over energy, so counts and shares are approximate.", "A shell's centre is the mean energy of the middle 80% of its filled states, over all its element's atoms, and its marks are the means around their 10% and 90% points. Its count includes its share of the bonds, so a formally empty shell has one too.", "Energies are from the Fermi level, and states are counted down to −12 eV, or −17 for Cr 3d. A shell may have gaps between its marks, so its centre is a mean and needn't be a level. Weight in a distant band can pull a mark far out, and the centre too.", "Densities of states are of both spins, and are converged to about 5%, except beside narrow peaks and in dips. Those at the Fermi level are averaged over about 0.1 eV, so beside a steep edge they take in its tail.", "The rest of the states lies in shells that aren't named, such as most elements' outer s, or in no orbital, as between the atoms. Most metals' empty p shells aren't projected on, so their neighbours' counts and shares take in part of that weight.", "The remaining notes are on the crystal's structure and ground state.", "r²SCAN puts the magnetic metals Cr, Fe and Co too low in energy beside many of their compounds, so one that has been made can seem unstable, most of all where that element is among its competing phases.", "r²SCAN can give a metal moments that are too large, or that the real one lacks, and can choose the wrong order."], "structure": {"cell": {"a": 3.808, "c": 7.65}, "sites": [["Mg", "1a", 0, 0, 0], ["Cr", "1b", 0, 0, 0.5], ["Rh", "1c", 0.5, 0.5, 0], ["Rh", "1d", 0.5, 0.5, 0.5], ["Rh", "4i", 0, 0.5, 0.2587]], "relaxed_in": "r²SCAN", "starting_structure": "a calculated one from the Alexandria database"}, "values": {"filled_shells": {"Cr 3d": {"electrons_per_atom": 4.9, "centre_eV": -2.42, "lower_mark_eV": -4.9, "upper_mark_eV": -0.6}, "Rh 4d": {"electrons_per_atom": 8.3, "centre_eV": -2.77, "lower_mark_eV": -4.9, "upper_mark_eV": -0.7}}, "states_at_the_fermi_level_per_eV_per_atom": 1.0, "mean_states_per_eV_per_atom_in_ranges_from_the_fermi_level": {"−1.5 to 0 eV": 1.3, "−0.3 to 0 eV": 0.91, "0 to 0.3 eV": 0.93, "0 to 1.5 eV": 0.84}, "shares_at_the_fermi_level_percent": {"Rh 4d": 77, "Cr 3d": 12, "the rest": 11}, "states_at_the_fermi_level_per_eV_per_atom_of_its_element": {"Cr 3d": 1.0, "Rh 4d": 1.02}}, "ground_state": {"method": "r²SCAN", "program": "our DFT code", "energy_above_hull_meV_per_atom": 27, "magnetic_order": "antiferromagnetic"}, "notes_on_the_results": {"notes": ["Within 1.5 eV of the Fermi level the density of states, per eV and atom and averaged over about 0.1 eV, is highest (1.74) at −0.95 eV. Within 1.5 eV of the Fermi level it is lowest (0.24) at the upper end of that range."]}, "run_times": {"this_property": ["Our DFT code, r²SCAN single point with density of states (16 atoms, 245 k-points, 1,296-point k-mesh for the density of states, spin-polarised): 29 s on 16 vCPUs (AMD EPYC)."]}}